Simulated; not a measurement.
{"formula": "Ba5Ag2N", "space_group": "Fmmm", "property": "Bader charges", "method": {"name": "r²SCAN+rVV10, with Bader's analysis of the density", "program": "our DFT code", "known_error": "In our tests on over 100 crystals, our DFT code's and VASP's mean charges of an element differed by 0.01 e in the median, and by about 0.3 e at most, in perchlorates, where our DFT code's match a calculation with all the electrons."}, "notes": ["Sites are numbered by element in the order of the structure's list, and are given only where an element's atoms differ by 0.05 e or more.", "A Bader charge is not an oxidation state: in a salt it's usually smaller, and in an alloy it also counts how the atoms share the space.", "Our own script averages the atoms' charges, and gives any maximum of the density on a bond between two like atoms of a non-metal or metalloid to those atoms.", "Electrons between the atoms, as in an electride, count as an atom's unless the density has a maximum there."], "caution": "The crystal's structure or ground state is in some doubt; see the notes after the results.", "structure": {"cell": {"a": 5.611, "b": 14.177, "c": 15.772}, "sites": [["Ba", "4a", 0, 0, 0], ["Ba", "16m", 0, 0.1329, 0.3775], ["Ag", "8i", 0, 0, 0.2086], ["N", "4b", 0, 0, 0.5]], "relaxed_in": "r²SCAN+rVV10", "starting_structure": "a calculated one from the Alexandria database"}, "values": {"mean_charges_e": {"Ba": 0.86, "Ag": -1.23, "N": -1.84}, "charges_of_unlike_sites_e": {"Ba1": 0.61, "Ba2": 0.92}, "mean_basin_volumes_Å3": {"Ba": 41.5, "Ag": 43.4, "N": 19.3}}, "ground_state": {"method": "r²SCAN+rVV10", "program": "our DFT code", "energy_above_hull_meV_per_atom": 54, "magnetic_order": "ferromagnetic", "kind_of_order_is_decided_in_this_method": false}, "notes_on_the_results": {"notes": ["The remaining notes are on the crystal's structure and ground state.", "The magnetic order is undecided, since no order with opposed spins was tried. DFT often gives a metal weak moments that the real one lacks, so this one's may not be real."]}, "run_times": {"this_property": ["Our DFT code, r²SCAN+rVV10 single point with Bader charges (8 atoms, 320 k-points, spin-polarised): 48 s on 16 vCPUs (AMD EPYC)."]}}